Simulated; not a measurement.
{"formula": "Zr2Cu3Zn4", "space_group": "Fmmm", "property": "optical response and colour of a metal", "method": {"name": "r²SCAN", "program": "dft", "known_error": "In our tests on 21 metals, its reflectance near 633 nm missed the measured one by 4 percentage points in the median, but by 19 to 28 in copper, TiN and AuAl₂, and in an earlier test by 38 in VN."}, "notes": ["The spectrum is that of independent particles, without local fields or spin–orbit coupling. The free electrons' damping isn't calculated, but taken as 0.1 eV. The transitions between bands are smeared by 0.1 eV, and their lifetimes, which would smooth peaks and dips, are left out.", "A reflectance is a flat surface's at normal incidence, and the colour is that of its mirror reflection in daylight. They and ε are means over polarisations. The film is free-standing and has that mean ε, and the sunlight is AM1.5G. The sphere is far smaller than the wavelength, and a value for a range is a mean over photon energy.", "r²SCAN puts the filled d bands of Cu too high, so any transitions from them begin too low, in a true metal by some tenths of an eV.", "The lowest plasmon is taken as the first energy at which ε₁ rises through zero with an ε₂ under 2, or under 5 if that zero is sharp. The strongest peak of energy loss can lie far higher. Over 8 eV ε₁ often grazes zero, so the plasmon can be many eV wide, and another zero could have counted. Its energy hasn't been tested against measurement."], "values": {"unscreened_plasma_energy_of_free_electrons_eV": 3.13, "least_unscreened_plasma_energy_over_polarisations_eV": 2.79, "polarisation_of_plasmon_and_onset": "along b", "lowest_plasmon_eV": 13.92, "interband_onset_eV": null, "reflectance_percent": {"450 nm": 58, "550 nm": 62, "633 nm": 63, "650 nm": 62}, "permittivity_at_633_nm": {"ε1": -4.9, "ε2": 28}, "interband_ε2": {"0.5 eV": 70, "0.75 eV": 59, "1 eV": 50, "1.25 eV": 40, "1.5 eV": 36, "2 eV": 27, "3 eV": 12, "5 eV": 7.6}, "plasmonic_quality_−ε1/ε2_at_633_nm": 0.18, "colour_CIELAB": {"L*": 83, "a*": 1, "b*": 3, "C*": 3}, "sunlight_absorbed_by_an_opaque_piece_percent": 37, "daylight_through_a_10_nm_film_percent": 19, "width_of_hyperbolic_range_eV": 0.0, "absorption_of_a_small_sphere_in_water_um2_per_um3": {"400 to 700 nm": 15, "700 to 1350 nm": 3.8}, "mean_interband_ε2_from_800_to_2500_nm": 49}, "structure": {"cell": {"a": 4.912, "b": 8.538, "c": 12.885}, "sites": [["Zr", "8i", 0, 0, 0.3786], ["Cu", "4a", 0, 0, 0], ["Cu", "8e", 0.25, 0.25, 0], ["Zn", "16m", 0, 0.1617, 0.1687]], "relaxed_in": "r²SCAN", "starting_structure": "a calculated one from the Alexandria database"}, "ground_state": {"method": "r²SCAN", "program": "dft", "energy_above_hull_meV_per_atom": 99, "magnetic_order": "none"}, "notes_on_the_results": {"notes": ["The free electrons' plasma energy is 3.13 eV (3.1 along a, 3.5 along b and 2.8 along c). The plasmon is given for light polarised along b, where the crystal conducts best. That polarisation's ε₁ first rises through zero at 0.66 eV, but with an ε₂ of 57 that is too damped to count as a plasmon. The lowest zero that is sharp, or has little loss, is the plasmon at 13.92 eV.", "Up to 8 eV, the mean ε₂ of the transitions between bands has a local peak of 11 at 3.9 eV. For light polarised along b, the ε₂ of the transitions between bands is already over 1 at 0.3 eV, the lowest energy that is looked at, so no onset is given. A clear window, in which it stays under 1 just above the plasmon, is looked for only where the plasmon lies under 5 eV.", "At 633 nm, by axis, ε is 0.21 + 33i along a, −6.6 + 31i along b and −8.4 + 18i along c. Depending on the polarisation, it reflects 62% along a, 64% along b and 63% along c, a contrast of 3 points by the unrounded values.", "The absorption of a small sphere of it in water has no strong, clear peak between 0.5 and 5 eV, but rises to 67 μm² per μm³ by 5 eV. The sphere's plasmon needs ε₁ near −3.5 and a small ε₂.", "From 0.83 eV to 1.96 eV, ε₁ is negative for one polarisation and positive for another, and that is the widest of several such stretches. But to count as hyperbolic it has to be larger in size than ε₂ in both, and no such range is 0.05 eV wide. Within that stretch it comes nearest at 1.28 eV, where ε is 5.0 + 36i along a, 8.8 + 42i along b and −14 + 42i along c."]}, "run_times": {"this_property": ["r²SCAN single point with independent-particle optics (9 atoms, 480 k-points, 240-point k-mesh for the optics, 118 bands, k·p interpolation between the k-points): 2.7 min on 4 vCPUs (Intel Xeon)."]}}